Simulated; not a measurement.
{"step": "Co(CO)3(NO)* → Co(CO)2(NO)* + CO*", "covered_by": "CH3*, 6 in the cell, or 5.1 a nm²", "face": "CoSi(100)", "about": "Part of a network of reactions for the thermal atomic layer deposition of CoSi on itself. The slab was cut from the crystal at rev-vdW-DF2's lattice (a = 4.419 Å), and is 7.5 Å thick, with its lowest 50% of atoms held and Co and Si outermost. In rev-vdW-DF2 it had the lowest surface energy, by only 1 to 3%, of 29 endings of 6 low-index faces that aren't polar, each in its smallest cell, at chemical potentials midway between those of the film's equilibria with its two neighbouring solids. In rev-vdW-DF2's tests of this slab with Cl, CO and an adatom, a finer k-mesh than the energies' moved an energy of adsorption by up to 0.008 eV (0.5%), a wider cell (where the site was the same) by 0.005 eV (0.3%), and more held layers by 0.01 eV (0.7%), where the percentages are of those energies' mean size. The clean slab has no moment in rev-vdW-DF2, but r²SCAN+rVV10 has a magnetic state that is 20 meV an atom lower, which isn't used.", "method": "Plane-wave PAW DFT in our DFT code. rev-vdW-DF2 made the structures and vibrations, from starts that learned potentials proposed, and r²SCAN+rVV10, optB88-vdW and RPBE are single points on those structures. optB88-vdW is close kin to rev-vdW-DF2, so their agreement shows little. RPBE has no dispersion, so it binds large fragments too weakly, to the slab and to each other. A star marks what is adsorbed. Energies are electronic, with no zero-point energy unless they say so. PET-MAD ran with D3 dispersion. The slab is Co48Si48, with its lowest 48 atoms held, in a cell of 1.17 nm² by 25 Å, with a dipole correction. Its k-mesh is 2×2 shifted for structures and 3×3 for energies, which are extrapolated from a Gaussian smearing of 0.2 eV. Each energy had a search for lower electronic states. rev-vdW-DF2's also tested for a magnet, and the other methods have spin only where it found one. In a bond or a structure the slab's atoms are marked (s) and the layer's (l), and z is from the slab's highest atom under the layer alone. Atoms count as bonded within 1.22 times the sum of their covalent radii plus 0.1 Å, and hollows of different stacking aren't told apart. Wavenumbers are with the slab held still, so by the reduced mass the stretch of a bond to one of its atoms is too low, by up to about half where that atom is much the lighter. The layer is held still too, so the stretch of a heavy atom's bond to one of its light atoms can be several times too low. The layer's copies are spectators, and whatever the equation names is added to them. Every structure has that same count, which stay whole on the slab but are arranged anew, and its energy is taken against the layer alone, as its own search arranged it, which needn't be the lowest way. What is added can squeeze the spectators into the rest of a small cell, which can cost more than on a wide face at this coverage. Only a metal atom that is added, bare or in a complex, may bond to spectators, and not if one of its ligands is their like. Any other bond to one counts as another species, and so as another step. Whether such a layer would form, or last at a process's temperature, isn't tested here. Each reactant and product is at its lowest found, in a cell of its own with the whole layer. But Co(CO)3(NO)* was sought by landing the free molecule, so a lower form may lie behind a barrier. A path may pass through such a form, and the values still count from the given one.", "the_layer_alone_in_rev-vdW-DF2": {"copies_by_their_bonds": {"C to 1 Co and 1 Si; H to 1 Co": 6}}, "search": "The learned potential PET-MAD began 18 scans and 40 guesses with the bonds half made, tried tops in 80 further arrangements of the spectators, and refined the lowest. DFT tried 2 of its lowest paths, and a lower one may exist. Moves between sites, of the spectators too, are taken to be faster than the step.", "known_errors": ["Against 15 barriers of small molecules on Ru, Rh, Ir and NiAl, derived from measurements (three are those of functionals that match molecular beams, one of them RPBE), the mean absolute error was 0.41 eV (46% of the mean size) in rev-vdW-DF2, 0.50 (55%) in r²SCAN+rVV10, 0.35 (39%) in optB88-vdW and 0.16 (18%) in RPBE. On average rev-vdW-DF2 put the 7 from the gas 0.56 eV (77%) too low, the 5 splittings on the surface 0.29 eV (31%) too low and the 3 recombinations 0.28 eV (22%) too high. In rev-vdW-DF2, 29 differences between them of over 0.2 eV (0.87 on average) were 58% off, and 86% had the right sign. So rev-vdW-DF2 missed our pass mark (0.2 eV and 25%, with differences under 50% off and 85% right in sign). RPBE met it. Trends between faces are barely tested. No measured case had a halogen, a precursor or a large ligand, or was on Mo or a silicide.", "In all 26 whole reactions that were checked against tabulated enthalpies (of metal halides, carbonyls and RuO₄), all four methods put the way from the gaseous precursor to the film too far uphill, by a mean 1.6 to 1.9 eV a molecule (47% to 57% of the mean size). Their spread doesn't show this error, and how it's shared among the steps is unknown.", "That check is of clean faces. Among spectators only two values were checked, water's binding among O on Ru and CO's barrier to burning among O on Rh (with 0.44 of a layer, against the measured 0.5), and the mean absolute error was 0.18 eV (20% of the mean size) in rev-vdW-DF2, 0.33 (37%) in r²SCAN+rVV10, 0.18 (21%) in optB88-vdW and 0.27 (30%) in RPBE. These are too few for a pass.", "A lower arrangement may exist. A fragment that is no step's reactant has seldom had such a start.", "Of 161 random states and tops on covered faces, a search twice as long from another seed found one lower by over 0.1 eV for 29 (18%), by 1.12 eV at most, and only a higher one for 25. It found one for 1 of the 2 that had none.", "In 14 random cases with no spin in the narrower cells, VASP's r²SCAN+rVV10 gave the saddles' heights over their two ends within 0.008 eV of this program's on average (1.0% of their mean size), and 0.04 eV at worst."], "outcome": "The top is a saddle that was converged on DFT's forces, with a negative curvature along its mode. DFT relaxations from its two sides gave the structures before and after it. Those could stop at 0.05 eV/Å, so either may be a shelf and no true minimum.", "top_above_the_reactants_eV": {"covered": {"r²SCAN+rVV10": 1.15, "optB88-vdW": 0.93, "RPBE": 0.78}}, "top_above_the_free_molecule_eV": {"covered": {"r²SCAN+rVV10": -1.41, "optB88-vdW": -1.36, "RPBE": 1.13, "signs": "differ, but only by RPBE's"}}, "rates": {"about": "By transition-state theory, at kT/h over the highest in free energy of the top and the two sides, with no tunnelling, diffusion or count of equivalent paths. Where two fragments meet, a constant is per site, and is to be multiplied by both coverages. The adsorbate's atoms vibrate harmonically on a rigid slab, with imaginary modes and those under 50 cm⁻¹ raised to that, which understates the entropy of what is loosely bound. They leave out the layer's own vibrations and the entropy of its arrangements. The products apart have no energy here, so no rise to them is counted.", "°C": [200, 300, 400], "forward": {"rev-vdW-DF2_zero_point_change_to_the_top_eV": -0.03, "rev-vdW-DF2_prefactor_over_the_top_at_300_°C_per_s": "1.8e+12", "log10_rate_constant_per_s": {"rev-vdW-DF2": [3.6, 5.1, 6.2], "r²SCAN+rVV10": [0.3, 2.4, 3.9], "optB88-vdW": [2.6, 4.3, 5.5], "RPBE": [4.2, 5.6, 6.6], "range": [3.9, 3.2, 2.7], "range_without_RPBE": [3.3, 2.7, 2.3]}}, "from_the_gas": {"about": "Of an ideal gas that is trapped at every collision, and then either leaves or takes this step, on 15 sites a nm². It assumes a free way to where the path begins, which may be a ready hole in the layer, so the real chance may be orders of magnitude lower.", "collisions_per_site_and_s_at_10_Pa": [6100.0, 5600.0, 5100.0], "log10_chance_per_collision_if_the_way_in_is_free": {"rev-vdW-DF2": [0.0, 0.0, 0.0], "r²SCAN+rVV10": [0.0, 0.0, 0.0], "optB88-vdW": [0.0, 0.0, 0.0], "RPBE": [-19.4, -17.3, -15.7], "range": [19.4, 17.3, 15.7], "range_without_RPBE": [0.0, 0.0, 0.0]}}}, "in_rev-vdW-DF2": {"apart": {"Co(CO)3(NO)*": "Co to 2 Co and 1 Si; C to 1 Co; N to 1 Co and 1 Si; O to 1 Co and 1 Si"}, "along_the_path": {"before": {"eV_against_the_top_on_the_structures_mesh": -0.14, "parting_Co1–C4_Å": 2.23, "bonded": "Co to 2 Co and 2 Si; C to 1 Co; C to 1 Co and 1 Si; O to 1 Co (×2); N to 1 Co and 1 Si"}, "top": {"eV_against_the_top_on_the_structures_mesh": 0.0, "parting_Co1–C4_Å": 2.23, "bonded": "Co to 2 Co and 2 Si; C to 1 Co (×2); N to 2 Co and 1 Si; O to 1 Co"}, "after": {"eV_against_the_top_on_the_structures_mesh": -0.94, "parting_Co1–C4_Å": 2.42, "bonded": "Co to 2 Co and 2 Si; C to 1 Co (×2); N to 2 Co and 1 Si; O to 1 Co"}}, "at_the_top": {"bonds_to_the_slab_Å": {"Co1–Co(s)": [2.48, 2.65], "Co1–Si(s)": [2.49, 2.6], "C4–Co(s)": [1.78], "C6–Co(s)": [1.97], "N8–Si(s)": [1.82], "N8–Co(s)": [2.09, 2.18], "O9–Co(s)": [1.88]}, "own_bonds_Å": {"Co1–C2": 1.75, "C2–O3": 1.15, "Co1–C4": 2.23, "C4–O5": 1.17, "Co1–C6": 1.84, "C6–O7": 1.2, "Co1–N8": 2.01, "N8–O9": 1.36}, "bader_charge_e": -1.81, "bader_charges_e": {"Co1": 0.5, "C2": 0.99, "O3": -1.1, "C4": 0.76, "O5": -1.12, "C6": 0.63, "O7": -1.08, "N8": -0.82, "O9": -0.57}, "work_function_eV": {"the_layer_alone": 3.96, "with_it": 5.05}, "wavenumbers_cm-1": "85i 70 75 83 133 136 156 166 170 204 282 340 349 392 399 419 438 453 469 492 511 554 600 933 1683 1849 2021", "to_the_nearest_spectators_Å": ["O5–H(l) 2.39", "O9–H(l) 2.52", "O7–H(l) 2.80"], "structure_Å": "Co1 0.00 0.00 1.34; C2 0.37 -0.35 3.01; O3 0.62 -0.56 4.11; C4 -2.18 -0.27 1.73; O5 -2.58 -0.31 2.83; C6 0.53 1.73 1.64; O7 1.01 2.53 2.40; N8 0.01 -1.97 0.91; O9 0.88 -2.81 1.52; Co(s) 0.41 -1.00 -0.89; Si(s) -0.74 1.27 -0.81; Si(s) 2.07 0.49 0.05; Co(s) -2.23 -0.32 -0.05; Co(s) 0.97 2.62 -0.06; Si(s) -1.46 -2.48 -0.03; Co(s) 1.07 -3.52 -0.20; H(l) -4.11 1.46 2.34; H(l) 3.36 -2.89 2.00; H(l) 3.58 3.62 2.18"}}, "notes": ["The clean face's top is no saddle.", "In RPBE the reactant lies above the free molecule at this structure, so barriers and rates from that state mean little there."], "doubts": ["The barrier to getting through the layer from the gas has no estimate here, and may be what limits this step.", "Some of these results are doubtful; see the notes after them."], "notes_on_the_results": {"doubts": ["Co(CO)3(NO)*, with the layer, moves an atom of the slab by about 1.17 Å, so it doesn't simply lie on the face as that was cut.", "In rev-vdW-DF2 3 of 8 starts of Co(CO)3(NO)* didn't stay as they were. The lowest of those became CoN(CO)3* + O*, 1.56 eV below the given state, which may be short-lived."]}, "run_times": ["a search for a fragment's layers with the learned potential PET-MAD (168 atoms): 8,293 s on 16 vCPUs (AMD EPYC).", "anneals by molecular dynamics, and relaxations with a learned potential, and not DFT (120 atoms): 136 s on one shared H100.", "relaxations with a learned potential, and not DFT (120 atoms): 1 s on one shared H100.", "rev-vdW-DF2 relaxation of a slab in our DFT code, 5 runs (120 atoms): 82 to 116 s each on 16 vCPUs (AMD EPYC).", "rev-vdW-DF2 single point on a slab in our DFT code, with a search for lower electronic states, 3 runs (120 to 129 atoms): 30 to 1,750 s each on 16 vCPUs (AMD EPYC, Intel Xeon).", "a search for a fragment's poses with the learned potential PET-MAD (105 atoms): 2,188 s on 16 vCPUs (AMD EPYC).", "a search for a step's saddles with the learned potential PET-MAD, 2 runs (105 to 129 atoms): 1,780 to 3,887 s each on 16 vCPUs (AMD EPYC).", "a search for a fragment's poses among spectators with the learned potential PET-MAD (129 atoms): 1,561 s on 16 vCPUs (AMD EPYC).", "rev-vdW-DF2 search for a saddle and its ends in our DFT code, with the learned potential PET-MAD choosing the steps (129 atoms): 1,597 s on 16 vCPUs (Intel Xeon).", "r²SCAN+rVV10 single point on a slab in our DFT code, with a search for lower electronic states, 2 runs (120 to 129 atoms): 169 to 191 s each on 16 vCPUs (AMD EPYC).", "optB88-vdW single point on a slab in our DFT code, with a search for lower electronic states, 2 runs (120 to 129 atoms): 64 s each on 16 vCPUs (AMD EPYC).", "RPBE single point on a slab in our DFT code, with a search for lower electronic states, 2 runs (120 to 129 atoms): 45 to 51 s each on 16 vCPUs (AMD EPYC).", "rev-vdW-DF2 force constants of an adsorbate by finite differences in our DFT code, 2 runs (129 atoms): 556 to 1,267 s each on 16 vCPUs (AMD EPYC, Intel Xeon)."]}